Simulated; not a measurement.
{"formula": "CdPd3O4", "space_group": "Pm-3n", "property": "Bader charges", "method": {"name": "r²SCAN, with Bader's analysis of the density", "program": "our DFT code", "known_error": "In our tests on over 100 crystals, our DFT code's and VASP's mean charges of an element differed by 0.01 e in the median, and by about 0.3 e at most, in perchlorates, where our DFT code's match a calculation with all the electrons."}, "notes": ["A Bader charge is not an oxidation state: in a salt it's usually smaller, and in an alloy it also counts how the atoms share the space.", "Our own script averages the atoms' charges, and gives any maximum of the density on a bond between two like atoms of a non-metal or metalloid to those atoms.", "Electrons between the atoms, as in an electride, count as an atom's unless the density has a maximum there."], "caution": "The crystal's structure or ground state is in some doubt; see the notes after the results.", "structure": {"cell": {"a": 5.758}, "sites": [["Cd", "2a", 0, 0, 0], ["Pd", "6c", 0.25, 0, 0.5], ["O", "8e", 0.25, 0.25, 0.25]], "relaxed_in": "r²SCAN", "starting_structure": "a measured one from the Crystallography Open Database"}, "values": {"mean_charges_e": {"Cd": 1.34, "Pd": 0.86, "O": -0.98}, "mean_basin_volumes_Å3": {"Cd": 13.3, "Pd": 14.2, "O": 9.9}}, "ground_state": {"method": "r²SCAN", "program": "our DFT code", "energy_above_hull_meV_per_atom": 0, "magnetic_order": "none"}, "notes_on_the_results": {"notes": ["The remaining notes are on the crystal's structure and ground state.", "The ground state's bands, in r²SCAN, touch or overlap only slightly, and that functional can close a real gap."]}, "run_times": {"this_property": ["Our DFT code, r²SCAN single point with Bader charges (16 atoms, 500 k-points): 16 s on 4 vCPUs (AMD EPYC)."]}}